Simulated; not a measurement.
{"step": "HCOOH* → HCO* + OH*", "covered_by": "CH3*, 6 in the cell, or 5.9 a nm²", "face": "Ru(0001)", "about": "Part of a network of reactions for the thermal atomic layer deposition of Ru on itself. The slab was cut from the crystal at rev-vdW-DF2's lattice (a = 2.711, c = 4.276 Å), and is 6.4 Å thick, with its lowest 50% of atoms held. In rev-vdW-DF2's tests of this slab with Cl, CO and an adatom, a finer k-mesh than the energies' moved an energy of adsorption by up to 0.01 eV (0.5%), a wider cell (where the site was the same) by 0.01 eV (0.6%), and more held layers by 0.07 eV (3.3%), where the percentages are of those energies' mean size.", "method": "Plane-wave PAW DFT in our DFT code. rev-vdW-DF2 made the structures and vibrations, from starts that learned potentials proposed, and r²SCAN+rVV10, optB88-vdW and RPBE are single points on those structures. optB88-vdW is close kin to rev-vdW-DF2, so their agreement shows little. RPBE has no dispersion, so it binds large fragments too weakly, to the slab and to each other. A star marks what is adsorbed. Energies are electronic, with no zero-point energy unless they say so. PET-MAD ran with D3 dispersion. The slab is Ru64, with its lowest 32 atoms held, in a cell of 1.02 nm² by 22.5 Å, with a dipole correction. Its k-mesh is 2×2 shifted for structures and 3×3 shifted for energies, which are extrapolated from a Gaussian smearing of 0.2 eV. Each energy had a search for lower electronic states. rev-vdW-DF2's also tested for a magnet, and the other methods have spin only where it found one. In a bond or a structure the slab's atoms are marked (s) and the layer's (l), and z is from the slab's highest atom under the layer alone. Atoms count as bonded within 1.22 times the sum of their covalent radii plus 0.1 Å, and hollows of different stacking aren't told apart. Wavenumbers are with the slab held still, so by the reduced mass the stretch of a bond to one of its atoms is too low, by up to about half where that atom is much the lighter. The layer is held still too, so the stretch of a heavy atom's bond to one of its light atoms can be several times too low. The layer's copies are spectators, and whatever the equation names is added to them. Every structure has that same count, which stay whole on the slab but are arranged anew, and its energy is taken against the layer alone, as its own search arranged it, which needn't be the lowest way. What is added can squeeze the spectators into the rest of a small cell, which can cost more than on a wide face at this coverage. Only a metal atom that is added, bare or in a complex, may bond to spectators, and not if one of its ligands is their like. Any other bond to one counts as another species, and so as another step. Whether such a layer would form, or last at a process's temperature, isn't tested here. Each reactant and product is at its lowest found, in a cell of its own with the whole layer.", "the_layer_alone_in_rev-vdW-DF2": {"copies_by_their_bonds": {"C to 3 Ru": 4, "C to 2 Ru": 2}}, "search": "The learned potential PET-MAD began 18 scans and 40 guesses with the bonds half made, tried tops in 64 further arrangements of the spectators, and refined the lowest. DFT tried 3 of its lowest paths, and a lower one may exist. Moves between sites, of the spectators too, are taken to be faster than the step.", "known_errors": ["Against 15 barriers of small molecules on Ru, Rh, Ir and NiAl, derived from measurements (three are those of functionals that match molecular beams, one of them RPBE), the mean absolute error was 0.41 eV (46% of the mean size) in rev-vdW-DF2, 0.50 (55%) in r²SCAN+rVV10, 0.35 (39%) in optB88-vdW and 0.16 (18%) in RPBE. On average rev-vdW-DF2 put the 7 from the gas 0.56 eV (77%) too low, the 5 splittings on the surface 0.29 eV (31%) too low and the 3 recombinations 0.28 eV (22%) too high. In rev-vdW-DF2, 29 differences between them of over 0.2 eV (0.87 on average) were 58% off, and 86% had the right sign. So rev-vdW-DF2 missed our pass mark (0.2 eV and 25%, with differences under 50% off and 85% right in sign). RPBE met it. Trends between faces are barely tested. No measured case had a halogen, a precursor or a large ligand, or was on Mo or a silicide.", "That check is of clean faces. Among spectators only two values were checked, water's binding among O on Ru and CO's barrier to burning among O on Rh (with 0.44 of a layer, against the measured 0.5), and the mean absolute error was 0.18 eV (20% of the mean size) in rev-vdW-DF2, 0.33 (37%) in r²SCAN+rVV10, 0.18 (21%) in optB88-vdW and 0.27 (30%) in RPBE. These are too few for a pass.", "A lower arrangement may exist. A fragment that is no step's reactant has seldom had such a start.", "Of 161 random states and tops on covered faces, a search twice as long from another seed found one lower by over 0.1 eV for 29 (18%), by 1.12 eV at most, and only a higher one for 25. It found one for 1 of the 2 that had none.", "In 14 random cases with no spin in the narrower cells, VASP's r²SCAN+rVV10 gave the saddles' heights over their two ends within 0.008 eV of this program's on average (1.0% of their mean size), and 0.04 eV at worst."], "outcome": "The top is a saddle that was converged on DFT's forces, with a negative curvature along its mode. DFT relaxations from its two sides gave the structures before and after it. Those could stop at 0.05 eV/Å, so either may be a shelf and no true minimum.", "top_above_the_reactants_eV": {"covered": {"rev-vdW-DF2": 0.29, "r²SCAN+rVV10": 0.28, "optB88-vdW": 0.23, "RPBE": 0.59, "range": "0.36 eV, 104% of their mean size (0.06 eV without RPBE)"}, "clean": {"rev-vdW-DF2": 0.26, "r²SCAN+rVV10": 0.23, "optB88-vdW": 0.25, "RPBE": 0.57}}, "top_above_the_free_molecule_eV": {"covered": {"rev-vdW-DF2": -0.42, "r²SCAN+rVV10": -0.53, "optB88-vdW": -0.65, "RPBE": 0.62, "range": "1.27 eV, 229% of their mean size (0.23 eV without RPBE)", "signs": "differ, but only by RPBE's"}, "clean": {"rev-vdW-DF2": -0.58, "r²SCAN+rVV10": -0.79, "optB88-vdW": -0.61, "RPBE": 0.38}}, "top_above_the_products_eV": {"covered": {"rev-vdW-DF2": 0.69, "r²SCAN+rVV10": 0.71, "optB88-vdW": 0.75, "RPBE": 0.81, "range": "0.12 eV, 16% of their mean size (0.06 eV without RPBE)"}, "clean": {"rev-vdW-DF2": 0.77, "r²SCAN+rVV10": 0.88, "optB88-vdW": 0.71, "RPBE": 0.62}}, "reaction_energy_eV": {"covered": {"rev-vdW-DF2": -0.4, "r²SCAN+rVV10": -0.43, "optB88-vdW": -0.52, "RPBE": -0.22, "range": "0.30 eV, 76% of their mean size (0.12 eV without RPBE)", "signs": "agree"}, "clean": {"rev-vdW-DF2": -0.51, "r²SCAN+rVV10": -0.65, "optB88-vdW": -0.46, "RPBE": -0.05}}, "rise_of_the_top_from_the_clean_face_eV": {"rev-vdW-DF2": 0.16, "r²SCAN+rVV10": 0.26, "optB88-vdW": -0.04, "RPBE": 0.24, "range": "0.30 eV, 171% of their mean size (0.30 eV without RPBE)", "signs": "differ"}, "rates": {"about": "By transition-state theory, at kT/h over the highest in free energy of the top and the two sides, with no tunnelling, diffusion or count of equivalent paths. Where two fragments meet, a constant is per site, and is to be multiplied by both coverages. The adsorbate's atoms vibrate harmonically on a rigid slab, with imaginary modes and those under 50 cm⁻¹ raised to that, which understates the entropy of what is loosely bound. They leave out the layer's own vibrations and the entropy of its arrangements.", "°C": [200, 300, 400], "forward": {"rev-vdW-DF2_zero_point_change_to_the_top_eV": -0.04, "rev-vdW-DF2_prefactor_over_the_top_at_300_°C_per_s": "1.2e+12", "log10_rate_constant_per_s": {"rev-vdW-DF2": [9.4, 9.9, 10.3], "r²SCAN+rVV10": [9.5, 10.0, 10.3], "optB88-vdW": [10.0, 10.4, 10.7], "RPBE": [6.1, 7.2, 8.0], "range": [3.9, 3.2, 2.7], "range_without_RPBE": [0.6, 0.5, 0.4]}}, "backward": {"rev-vdW-DF2_zero_point_change_to_the_top_eV": 0.02, "rev-vdW-DF2_prefactor_over_the_top_at_300_°C_per_s": "2.5e+12", "log10_rate_constant_per_s": {"rev-vdW-DF2": [4.8, 6.2, 7.1], "r²SCAN+rVV10": [4.6, 6.0, 6.9], "optB88-vdW": [4.2, 5.6, 6.6], "RPBE": [3.6, 5.1, 6.2], "range": [1.2, 1.1, 0.9], "range_without_RPBE": [0.6, 0.6, 0.5]}}, "from_the_gas": {"about": "Of an ideal gas that is trapped at every collision, and then either leaves or takes this step, on 15 sites a nm². It assumes a free way to where the path begins, which may be a ready hole in the layer, so the real chance may be orders of magnitude lower.", "collisions_per_site_and_s_at_10_Pa": [12000.0, 11000.0, 10000.0], "log10_chance_per_collision_if_the_way_in_is_free": {"rev-vdW-DF2": [-0.4, -1.0, -1.4], "r²SCAN+rVV10": [0.0, -0.3, -0.7], "optB88-vdW": [0.0, 0.0, -0.2], "RPBE": [-11.3, -10.1, -9.2], "range": [11.3, 10.1, 9.0], "range_without_RPBE": [0.4, 1.0, 1.2]}}}, "in_rev-vdW-DF2": {"apart": {"HCOOH*": "O to 1 Ru", "HCO*": "C to 1 Ru; O to 1 Ru", "OH*": "O to 2 Ru"}, "along_the_path": {"before": {"eV_against_the_top_on_the_structures_mesh": -0.15, "parting_C2–O4_Å": 1.53, "bonded": "O to 1 Ru (×2); C to 1 Ru"}, "top": {"eV_against_the_top_on_the_structures_mesh": 0.0, "parting_C2–O4_Å": 1.98, "bonded": "O to 1 Ru (×2); C to 1 Ru"}, "after": {"eV_against_the_top_on_the_structures_mesh": -0.22, "parting_C2–O4_Å": 2.87, "bonded": "O to 1 Ru (×2); C to 1 Ru"}}, "at_the_top": {"bonds_to_the_slab_Å": {"O1–Ru(s)": [2.12], "C2–Ru(s)": [2.08], "O4–Ru(s)": [2.08]}, "own_bonds_Å": {"O1–C2": 1.29, "C2–H3": 1.11, "O4–H5": 0.98}, "bader_charge_e": -0.81, "bader_charges_e": {"O1": -1.09, "C2": 0.68, "H3": 0.06, "O4": -0.98, "H5": 0.53}, "work_function_eV": {"the_layer_alone": 3.84, "with_it": 4.33}, "wavenumbers_cm-1": "253i 148 165 210 362 379 405 508 664 756 908 1195 1280 2867 3603", "to_the_nearest_spectators_Å": ["H3–H(l) 2.31", "H5–H(l) 2.33", "O1–H(l) 2.43"], "structure_Å": "O1 0.00 0.00 2.00; C2 -0.33 -1.24 1.90; H3 -0.69 -1.74 2.82; O4 1.45 -2.07 2.04; H5 1.87 -1.30 2.47; Ru(s) 0.35 0.45 -0.04; Ru(s) -0.95 -1.85 0.00; Ru(s) 1.72 -1.94 -0.02; H(l) -2.82 -2.60 2.56; H(l) 3.50 0.31 2.08; H(l) 0.75 2.25 2.53"}}, "doubts": ["The barrier to getting through the layer from the gas has no estimate here, and may be what limits this step.", "Some of these results are doubtful; see the notes after them."], "notes_on_the_results": {"doubts": ["In rev-vdW-DF2 2 of 5 starts of HCO* didn't stay as they were. The lowest of those became CO* + H*, 0.80 eV below the given state, which may be short-lived.", "In rev-vdW-DF2 2 of 5 starts of HCO* on the clean face didn't stay as they were. The lowest of those became CO* + H*, 1.00 eV below the given state, which may be short-lived."]}, "run_times": ["a search for a fragment's layers with the learned potential PET-MAD (120 atoms): 2,572 s on 16 vCPUs (AMD EPYC).", "anneals by molecular dynamics, and relaxations with a learned potential, and not DFT (88 atoms): 100 s on one shared H100.", "relaxations with a learned potential, and not DFT (88 atoms): 2 s on one shared H100.", "rev-vdW-DF2 relaxation of a slab in our DFT code, 4 runs (88 atoms): 51 to 123 s each on 16 vCPUs (AMD EPYC).", "rev-vdW-DF2 single point on a slab in our DFT code, with a search for lower electronic states, 3 runs (88 to 93 atoms): 33 to 522 s each on 16 vCPUs (AMD EPYC, Intel Xeon).", "a search for a fragment's poses with the learned potential PET-MAD (69 atoms): 489 s on 16 vCPUs (AMD EPYC).", "a search for a step's saddles with the learned potential PET-MAD, 2 runs (69 to 93 atoms): 925 to 1,677 s each on 16 vCPUs (AMD EPYC).", "a search for a fragment's poses among spectators with the learned potential PET-MAD (93 atoms): 422 s on 16 vCPUs (AMD EPYC).", "rev-vdW-DF2 search for a saddle and its ends in our DFT code, with the learned potential PET-MAD choosing the steps (93 atoms): 1,224 s on 16 vCPUs (Intel Xeon).", "r²SCAN+rVV10 single point on a slab in our DFT code, with a search for lower electronic states, 2 runs (88 to 93 atoms): 124 to 187 s each on 16 vCPUs (AMD EPYC).", "optB88-vdW single point on a slab in our DFT code, with a search for lower electronic states, 2 runs (88 to 93 atoms): 43 to 55 s each on 16 vCPUs (AMD EPYC).", "RPBE single point on a slab in our DFT code, with a search for lower electronic states, 2 runs (88 to 93 atoms): 45 to 84 s each on 16 vCPUs (AMD EPYC, Intel Xeon).", "rev-vdW-DF2 force constants of an adsorbate by finite differences in our DFT code (93 atoms): 391 s on 16 vCPUs (AMD EPYC)."]}